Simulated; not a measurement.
{"formula": "BiCu3S3", "space_group": "P2_12_12_1", "property": "the electronic and static permittivities, Born charges and optical vibrations at Γ", "method": {"name": "the dielectric response, starting from the crystal as relaxed in B3LYP", "program": "our DFT code", "run_in": "B3LYP", "by_quantity": ["birefringence: B3LYP, of the electrons alone, at long wavelengths; in size", "refractive index: B3LYP, of the electrons alone, at long wavelengths"], "in_general": "Perturbation theory gives the electronic permittivity and, except in most magnets, the Born charges. Where it can't take the ground state's functional, another stands in. Harmonic vibrations give the ions' part. Against measurements, r²SCAN's electronic permittivity was typically 5% off (HSE06's 2%), at worst 31% high or 66% low, and the top frequency 3%. Across 120 crystals, r²SCAN's static permittivity was typically 4% off below 20, and 21% above. Our DFT code gives the electrons' response and force constants. A repeat uses VASP. Our own scripts take slopes where runs give only forces or Berry phases, impose symmetry and sum rules, find the modes, and apply Gonze and Lee's formulas.", "caveats": ["Our DFT code calculated the response to a field and the vibrations at Γ by perturbation theory in B3LYP, for the relaxed crystal. The force constants come from a coarser k-mesh than usual, and are corrected by the change that r²SCAN shows between the two. The field's k-mesh was a little too coarse. So the response is corrected by two thirds of the change that r²SCAN shows from that mesh to a converged one, since HSE06's electronic permittivity changed by about that share in our tests.", "Those differ slightly, which adds to the error of any difference between the runs, and can by itself fail a check."]}, "values": {"electronic_permittivity": 7.16, "static_permittivity": 10.0, "refractive_index": 2.676, "birefringence": 0.349, "lowest_optical_vibration_at_Γ_in_cm⁻¹": 29, "highest_vibration_at_Γ_without_the_longitudinal_shift_in_cm⁻¹": 327, "highest_vibration_at_Γ_with_the_longitudinal_shift_in_cm⁻¹": 328}, "structure": {"cell": {"a": 6.954, "b": 8.486, "c": 10.417}, "sites": [["Bi", "4a", 0.1346, 0.2259, 0.2685], ["Cu", "4a", 0.0184, 0.5692, 0.5438], ["Cu", "4a", 0.0918, 0.1816, 0.5957], ["Cu", "4a", 0.1605, 0.3512, 0.9026], ["S", "4a", 0.0675, 0.8036, 0.4308], ["S", "4a", 0.0842, 0.8384, 0.0531], ["S", "4a", 0.103, 0.5541, 0.7602]], "relaxed_in": "B3LYP", "starting_structure": "a measured one from the Crystallography Open Database"}, "notes_on_the_results": {"notes": ["Our DFT code calculated the response to a field and the vibrations at Γ by perturbation theory in B3LYP, for the relaxed crystal. The force constants come from a coarser k-mesh than usual, and are corrected by the change that r²SCAN shows between the two. The field's k-mesh was a little too coarse. So the response is corrected by two thirds of the change that r²SCAN shows from that mesh to a converged one, since HSE06's electronic permittivity changed by about that share in our tests. Uncorrected, its mean is 6.90.", "Electronic permittivity ε∞, with the ions held: 7.39 along a, 6.12 along b and 7.97 along c, with a mean of 7.16. Well below the gap and above the vibrations, the mean gives a refractive index of 2.676, and the birefringence is 0.349.", "Born charges in e, as means over directions, with their range over an element's sites: Bi +2.77, Cu +0.73 to +0.82, S −1.80 to −1.63.", "Static permittivity, with the ions free and the cell held: 9.87 along a, 7.59 along b and 12.5 along c, with a mean of 9.99. Of the 2.83 that the ions add to the mean, 0.37 comes from the vibration at 193 cm⁻¹ (kinetic energy 71% S and 27% Cu), 0.33 from that at 245 cm⁻¹ (84% S) and 0.29 from that at 222 cm⁻¹ (86% S and 12% Cu). The lowest vibration that adds 0.1 or more is at 36 cm⁻¹ (65% Cu, 19% S and 16% Bi), and adds 0.28. The polar vibrations' mean frequency, weighted by what each adds and taken over inverse squares, is 90 cm⁻¹.", "Optical vibrations at Γ, without the longitudinal shift, run from 29 to 327 cm⁻¹, and number 81. The lowest one's kinetic energy is 60% Bi, 24% Cu and 16% S, and the highest one's 92% S. With the field that a long polar wave brings, the highest frequency in any direction is 328 cm⁻¹."]}, "run_times": {"this_calculation": ["Our DFT code, B3LYP DFPT Γ-point phonons with their ground state (28 atoms, 8 k-points): 76 min on 32 vCPUs (Intel Xeon).", "Our DFT code, r²SCAN DFPT Γ-point phonons with their ground state, 2 runs (28 atoms): 62 s (8 k-points) and 4.5 min (54 k-points) on 16 vCPUs (AMD EPYC).", "Our DFT code, B3LYP single point (28 atoms, 16 k-points): 3.4 min on 16 vCPUs (Intel Xeon).", "Our DFT code, B3LYP DFPT permittivity and Born charges with their ground state (28 atoms, 16 k-points): 22 min on 32 vCPUs (AMD EPYC).", "Our DFT code, r²SCAN DFPT permittivity and Born charges with their ground state (28 atoms, 16 k-points): 11 min on 16 vCPUs (Intel Xeon).", "Our DFT code, r²SCAN DFPT permittivity and Born charges with their ground state (28 atoms, 54 k-points, further k-points of its own for the field's response): 6.2 min on 16 vCPUs (Intel Xeon).", "Together these used 59 vCPU-hours."]}}